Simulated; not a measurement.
{"formula": "SrCa5S6", "space_group": "C2/m", "property": "point defect", "of": {"defect": "Li on Sr's site"}, "method": {"name": "HSE06 supercell at one k-point, with the atoms held where r²SCAN left them after a search in PBEsol, and corrected for its size", "program": "VASP 6.6.1, with our DFT code for the band gap and the permittivities, and pydefect 0.10.1 for the correction", "known_error": "Only two deep acceptors' levels were checked, which were 0.06 and 0.13 eV deeper than measured; it binds localised holes less deeply than our study in r²SCAN, by up to 2 eV in the widest gaps."}, "notes": ["Charges from +1 to −1 were calculated, in a supercell of 48 atoms whose images lie 10.8 Å apart. There, at one mean-value k-point, away from Γ, VASP relaxed ten defect structures with PBEsol, and then, with r²SCAN, the best at each charge that the defect held. A relaxation stops, often at its first step in the second functional, once it is predicted to gain under 4 meV more in the first or 8 meV in the second, and that gain is counted. One that runs out of steps may have up to 50 meV left. The size correction (after Kumagai and Oba) uses a static permittivity of 11.0.", "This Li has no valence electron left to give once the defect's charge is −1, so at +1 the further holes are on the host's atoms. Only the nearest neighbours are listed, so longer bonds may be left out.", "The remaining notes are on the crystal's structure and ground state.", "The gap in r²SCAN is typically 20 to 30% too narrow, by our tests."], "caution": "Some of these results are doubtful; see the notes after them.", "structure": {"cell": {"a": 7.053, "b": 12.215, "c": 7.05, "beta": 109.49}, "sites": [["Sr", "2a", 0, 0, 0], ["Ca", "2d", 0, 0.5, 0.5], ["Ca", "4g", 0, 0.3331, 0], ["Ca", "4h", 0, 0.1664, 0.5], ["S", "4i", 0.2561, 0, 0.7447], ["S", "8j", 0.2446, 0.3294, 0.746]], "relaxed_in": "r²SCAN", "starting_structure": "a calculated one from the Alexandria database"}, "values": {"host_band_gap_eV": 3.42, "stable_charges": null, "transition_levels": [{"charges": "+1/-1", "above_valence_band_eV": null, "below_conduction_band_eV": null}]}, "ground_state": {"method": "r²SCAN", "program": "our DFT code", "energy_above_hull_meV_per_atom": 10, "magnetic_order": "none"}, "notes_on_the_results": {"notes": ["VASP then ran HSE06 on three of the defect's structures and on the perfect cell, with the atoms held. Those are the states that were stable in r²SCAN or might become so, and the hybrid hasn't tested any other charge. The valence-band top is the perfect cell's highest level, moved by r²SCAN's step from its k-point to the true top, and the gap of 3.4 eV is HSE06's by our DFT code.", "As the Fermi level rises through the gap, the defect's charge seems to go from +1 to −1. (+1/−1) isn't settled: at a charge of 0, the study in r²SCAN, with self-interaction taken out, traps its hole, and the hybrid binds it less than that study does, and by under 0.6 eV if at all, on a structure from that study. Whatever that state's energy, the charges +1 and −1 cross 0.38 eV above the valence-band top and 3.04 eV below the conduction-band bottom, so the acceptor level is at least that deep. The charge of +1 may not be stable at all, since the state at a charge of 0 may lie lower.", "Counting from the valence-band top, the study from r²SCAN's energies, in the same gap, has (+1/0) unsettled at 0.02 eV; (0/−1) at 0.46 eV. That study's energy at a charge of 0 isn't plain r²SCAN's, whose self-interaction tends to spread a carrier. The trapped hole's energy is taken from its orbital, as calculated in the same structure without that carrier.", "At a charge of −1, it has 6 S at 2.88 to 2.93 Å, where Sr had 6 S at 2.94 Å. At a charge of +1, it has 6 S at 2.55 to 3.04 Å, where Sr had 6 S at 2.94 Å, and lies 0.5 Å off the site, and 2 S atoms have moved 1.0 to 1.1 Å towards the defect's site, and two S have formed a bond of 2.14 Å.", "With self-interaction taken out, the study in r²SCAN traps a hole 0.46 eV from the valence-band top, at a charge of 0. Methods can differ by half an eV or more on such a carrier, even on one structure.", "These further numbers aren't settled. A state at a charge of 0 isn't counted, since a carrier is bound less than in r²SCAN with its self-interaction taken out. If it is counted, then by HSE06's own states, at +1, 0 and −1, the metastable (0/−1) lies 0.08 eV above the valence-band top. The energy of so spread a hole depends on the cell. At its one k-point, the perfect crystal's highest filled level lies 0.20 eV below the valence-band top, and the hole gains up to 0.11 eV by exchange with itself.", "HSE06 often makes so wide a gap too narrow, by a few tenths of an eV or, in the widest, by over 2 eV, so levels may lie further from one edge or both than is given, and one just inside the true gap may be missed."]}, "run_times": {"this_property": ["Our DFT code, r²SCAN single point (12 atoms, 36 k-points): 7 s on 4 vCPUs (AMD EPYC).", "Our DFT code, HSE06 single point with band energies (12 atoms, 36 k-points, bands at 1 k-point): 30 s on 16 vCPUs (AMD EPYC).", "Our DFT code, r²SCAN single point with band energies (12 atoms, 4×4×4 k-mesh, bands at 4 k-points): 8 s on 4 vCPUs (AMD EPYC).", "Our DFT code, r²SCAN DFPT Γ-point phonons, permittivity and Born charges with their ground state (12 atoms, 36 k-points, further k-points of its own for the field's response): 26 s on 16 vCPUs (AMD EPYC).", "pydefect, finite-size charge corrections, 17 runs: 2 to 4 s each on 4 vCPUs, summing to 51 s.", "Its runs, timed or not, include those on the perfect crystal, and the semilocal search for the defect's structures."]}}